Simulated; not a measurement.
{"formula": "BiTh2N2", "space_group": "I4/mmm", "property": "electric field gradients and quadrupole couplings", "method": {"name": "r²SCAN", "program": "dft", "known_error": "In our tests on 74 crystals, 83 quadrupole couplings of various elements lay typically 10% from the measured ones, and within 25% four times in five, though small ones can be far off."}, "notes": ["The gradients are for atoms at rest. Vzz is the tensor's principal value of largest size. A coupling is the size of eQVzz/h, for the isotope's tabulated quadrupole moment Q (Stone, IAEA, INDC(NDS)-0833, 2021, and for Bi arXiv:2503.19488). The gradients are calculated with harder PAW data than usual, which can change the gradients at elements other than Bi by about a tenth.", "Spin–orbit coupling is left out, which can move the gradients at and beside Bi and Th. In our tests it moved some heavy elements' by next to nothing, and Bi's in Bi₂Se₃ by over half."], "caution": "Some of these results are doubtful; see the notes after them.", "values": {"sites": {"Bi": {"Vzz_1e21_V_per_m2": -79.5, "asymmetry": 0.0, "Vzz_axis": "along c", "isotope": "209Bi", "quadrupole_coupling_size_MHz": 811, "highest_NQR_line_MHz": 135}, "Th": {"Vzz_1e21_V_per_m2": 23.5, "asymmetry": 0.0, "isotope": "229Th", "quadrupole_coupling_size_MHz": 1766, "highest_NQR_line_MHz": 530}, "N": {"Vzz_1e21_V_per_m2": 0.51, "asymmetry": 0.0, "isotope": "14N", "quadrupole_coupling_size_MHz": 0.253, "highest_NQR_line_MHz": 0.19}}}, "structure": {"cell": {"a": 4.071, "c": 14.131}, "sites": [["Bi", "2a", 0, 0, 0], ["Th", "4e", 0, 0, 0.3313], ["N", "4d", 0, 0.5, 0.25]], "relaxed_in": "r²SCAN", "starting_structure": "a measured one from the Crystallography Open Database"}, "ground_state": {"method": "r²SCAN", "program": "dft", "energy_above_hull_meV_per_atom": 0, "magnetic_order": "none"}, "notes_on_the_results": {"notes": ["By Löwdin's projections, Bi's p orbital along the axis of Vzz holds 1.43 electrons, and the two across it 1.15 each on average. These counts move charge from anions to cations, so they compare only between sites with like neighbours, and to about 0.03 electron. In our tests such counts followed large changes of a gradient, but not always those of about 10%.", "At Th and N, a coarser mesh of k-points may change the gradient by up to a quarter, or by 0.04 × 10²¹ V/m² where it is small."]}, "run_times": {"this_property": ["r²SCAN single point with electric field gradients, 2 runs (5 atoms, 800 eV cutoff): 31 s (1,728 k-points) and 47 s (3,200 k-points) on 4 vCPUs (AMD EPYC).", "r²SCAN single point (5 atoms, 800 k-points): 13 s on 4 vCPUs (AMD EPYC).", "Together these used 6.1 vCPU-minutes."]}}